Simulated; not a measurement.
{"formula": "La2Si2I", "space_group": "Imma", "property": "Bader charges", "method": {"name": "r²SCAN+rVV10, with Bader's analysis of the density", "program": "our DFT code", "known_error": "In our tests on over 100 crystals, our DFT code's and VASP's mean charges of an element differed by 0.01 e in the median, and by about 0.3 e at most, in perchlorates, where our DFT code's match a calculation with all the electrons."}, "notes": ["A Bader charge is not an oxidation state: in a salt it's usually smaller, and in an alloy it also counts how the atoms share the space.", "Our own script averages the atoms' charges, and gives any maximum of the density on a bond between two like atoms of a non-metal or metalloid to those atoms.", "Electrons between the atoms, as in an electride, count as an atom's unless the density has a maximum there.", "The values leave out spin–orbit coupling."], "values": {"mean_charges_e": {"La": 1.41, "Si": -1.02, "I": -0.77}, "mean_basin_volumes_Å3": {"La": 25.1, "Si": 24.9, "I": 46.6}}, "structure": {"cell": {"a": 8.344, "b": 17.814, "c": 3.943}, "sites": [["La", "8g", 0.25, 0.0995, 0.25], ["Si", "8h", 0, 0.0385, 0.75], ["I", "4e", 0, 0.25, 0.2423]], "relaxed_in": "r²SCAN+rVV10", "starting_structure": "a calculated one from the Alexandria database"}, "ground_state": {"method": "r²SCAN+rVV10", "program": "our DFT code", "energy_above_hull_meV_per_atom": 33, "magnetic_order": "none"}, "run_times": {"this_property": ["Our DFT code, r²SCAN+rVV10 single point with Bader charges (10 atoms, 320 k-points): 18 s on 16 vCPUs (Intel Xeon)."]}}